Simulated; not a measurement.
{"formula": "V5MoAl2", "space_group": "I4/mmm", "property": "magnetic ground state among collinear orders", "method": {"name": "r²SCAN", "program": "dft", "known_error": "On metals of V to Ni other than oxides and halides in our tests, it told rightly whether a magnet has a net moment or is an antiferromagnet in 82 of 96, made strong magnets' net moments 14% too large on average, and gave moments to 13 of 22 that have no magnetic order. Its competing phases and elements may have used any of our builds. Put on one zero, their energies agreed within 0.13 meV per atom in nine of ten, but about one magnetic run in fifty ended in another state."}, "notes": ["The moments are spins alone, and a site's is that within a sphere whose radius is about 0.4 of its atom's shortest bond.", "A label such as V2 counts that element's sites, in the structure's order.", "Plain r²SCAN's moments in the antiferromagnetic metals that we tested were about right where the measured ones are large, but 1 to 2 μB too high where those are about 2 μB or less. Plain r²SCAN also gives moments, small or large, to many metals that have no magnetic order."], "caution": "Some of these results are doubtful; see the notes after them.", "structure": {"cell": {"a": 4.394, "c": 11.832}, "sites": [["V", "2a", 0, 0, 0], ["V", "8g", 0, 0.5, 0.1171], ["Mo", "2b", 0, 0, 0.5], ["Al", "4e", 0, 0, 0.2494]], "relaxed_in": "r²SCAN", "starting_structure": "a calculated one from the Alexandria database"}, "values": {"magnetic_order": "antiferromagnetic", "kind_of_order_is_decided_in_this_method": true, "net_moment_μB_per_formula_unit": 0.0, "site_moments_μB": {"V2": [1.09, -1.09]}, "list_of_orders": [{"order": "the ground state's order (spins opposed in all of the V2–V2 pairs at 2.77 Å, none at 3.11 Å and all at 3.15 Å)", "energy_meV_per_magnetic_atom": -48}, {"order": "spins opposed in all of the V1–V2 pairs at 2.60 Å, all of the Mo–V2 pairs at 2.60 Å, none of the V2–V2 pairs at 2.77 Å, none at 3.11 Å and all at 3.15 Å (0.4 μB on V and 0.2 μB on Mo)", "energy_meV_per_magnetic_atom": -1.8}, {"order": "spins opposed in all of the V1–V2 pairs at 2.60 Å, none of the V2–V2 pairs at 2.77 Å, none at 3.11 Å and none at 3.15 Å (0.3 μB on V and 0.1 μB on Mo)", "energy_meV_per_magnetic_atom": 0}]}, "ground_state": {"method": "r²SCAN", "program": "dft", "energy_above_hull_meV_per_atom": 64}, "notes_on_the_results": {"notes": ["By their coarse meshes of k-points, the list's energies can be several meV off.", "Spins are opposed in all of the V2–V2 pairs at 2.77 Å and in none at 3.11 Å. The spins form alternating (001) layers, 2.8 to 3.1 Å apart.", "This is the lowest state found from 19 collinear starts. The list's distances and energies, per magnetic atom, are from rougher runs with fewer k-points, on one structure close to the final one. With the two compared states relaxed and with the full k-points, this state lies 40 meV per magnetic atom below the state that parallel spins led to. Some spins of a parallel start turned over by themselves, so there is no relaxed parallel state to compare with. The list leaves out further states, from +2.1 up. The atoms that count as magnetic here are 4/5 of the V."]}}